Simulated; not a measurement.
{"material": "amorphous In₅₆Al₂₃Sn₁₄Zn₇ oxide", "family": "amorphous oxide semiconductors", "design": {"base": "In", "second": "Zn", "second_percent": 7, "third": "Sn", "third_percent": 14, "fourth": "Al", "fourth_percent": 23}, "nominal_atomic_percent": {"Al": 9.07, "In": 22.09, "O": 60.55, "Sn": 5.52, "Zn": 2.76}, "method": "One cell of this glass, which learned potentials quenched from the melt and DFT then relaxed. One cell's values scatter about the glass's. Springs kept the hot anions from pairing. So fast a quench leaves more disorder than a real glass has, and the composition may really crystallise or unmix. VASP then calculated the cells in r²SCAN+rVV10 at one k-point, without spin. A cell counts as relaxed if no force is over 0.15 eV/Å. A learned potential proposes how the ions follow a strain or a field, and directions in which it slides are pinned. That can leave one cell's modulus a fifth too high. The moduli are Voigt's averages, an upper bound. Neighbours are counted within 1.32 times the cation's usual distance to its three nearest anions, and their means are over the cations. The mean bond length averages each kind of bond's median. The formation energy is from the elements' crystals and molecules, whose runs had their own cutoff and k-meshes, with no correction. The electrons' responses are plain r²SCAN's. The spectrum is of independent electrons on a finer mesh, with the empty bands raised by HSE06's shift. Tauc's line is fitted where α is 30,000 to 200,000 per cm, and no gap is given where it ends well below the cells' lowest transitions. The index is at 633 nm, from ε∞ in a finite field, with that spectrum's dispersion.", "check_against_measurements": {"summary": "Against measurements on dense films and bulk glasses of oxides and oxynitrides, this method's mean error, and its root-mean-square error in a change, were: density 1% low and 5% (45 cases); Young's modulus 18% low and 21% (29 cases); index 1% high and 3% (34 cases); dielectric constant κ 3% low and 37% (76 cases); Tauc gap 13% low and 23% (31 cases, and 1 with no value). Over amorphous materials of all sorts, they were 1% high and 2% for 50 bond lengths, and 1% high and 13% for 53 coordination numbers. No formation energy or thermal conductivity was compared.", "properties": {"density": {"bar": "met", "least_change_taken_as_resolved": "12%"}, "Young's modulus": {"bar": "missed, with an error in a change of 21% (23% among films), against a bar of 11% and 64% for predicting no change", "least_change_taken_as_resolved": "26%"}, "refractive index": {"bar": "missed, with an error in a change of 4.1% among films, against a bar of 3.5% and 19% for predicting no change", "least_change_taken_as_resolved": "7%"}, "dielectric constant κ": {"bar": "missed, with an error in a change of 37% (45% among films), against a bar of 15% and 90% for predicting no change", "least_change_taken_as_resolved": "57%"}, "mean bond length": {"bar": "missed, with an error in a change of 2.7% among films, against a bar of 2% and 22% for predicting no change", "least_change_taken_as_resolved": "4%"}, "mean coordination number": {"bar": "missed, with an error in a change of 13% (15% among films), against a bar of 10% and 69% for predicting no change", "least_change_taken_as_resolved": "17%"}}}, "atoms_in_the_cell": {"Al": 9, "In": 23, "O": 63, "Sn": 6, "Zn": 3}, "density_g_per_cm3": 6.143, "youngs_modulus_gpa": 109.102, "mean_coordination": 5.293, "mean_bond_length_angstrom": 2.067, "formation_energy_ev_per_atom": -2.061, "bulk_modulus_gpa": 93.305, "shear_modulus_gpa": 41.798, "failures": [], "structure_from_the_learned_potential": {"cubic_cell_side_angstrom": 10.936, "positions_angstrom": {"Al": [[0.956, 0.788, 9.829], [4.829, 0.851, 3.756], [3.979, 1.964, 8.689], [1.76, 6.22, 9.116], [4.472, 8.911, 3.548], [9.709, 3.242, 0.002], [2.04, 1.986, 5.205], [10.681, 7.201, 6.766], [6.278, 5.29, 1.586]], "In": [[1.644, 6.933, 4.271], [5.404, 3.367, 5.86], [9.684, 6.027, 9.679], [7.618, 2.814, 2.816], [10.796, 3.065, 7.852], [3.372, 3.869, 2.913], [7.068, 9.817, 2.332], [3.359, 6.716, 1.351], [8.394, 5.664, 4.718], [10.126, 1.118, 3.279], [6.848, 8.955, 5.504], [6.182, 10.518, 8.586], [4.638, 5.08, 9.417], [7.323, 6.358, 7.514], [1.902, 3.552, 10.375], [9.401, 6.758, 1.76], [8.005, 1.317, 5.786], [0.271, 4.075, 2.572], [7.424, 3.03, 8.867], [2.227, 0.962, 2.015], [0.819, 9.102, 1.181], [10.553, 10.621, 6.817], [3.985, 7.703, 6.881]], "O": [[4.388, 0.507, 7.704], [2.247, 5.715, 10.732], [9.971, 5.517, 3.419], [1.944, 3.068, 1.421], [3.313, 6.203, 8.254], [7.258, 4.875, 3.098], [5.126, 6.127, 0.199], [9.59, 1.513, 7.263], [9.337, 4.091, 9.009], [6.076, 0.225, 0.905], [6.579, 4.955, 8.843], [6.316, 3.486, 1.144], [9.429, 10.671, 4.929], [0.287, 6.983, 8.565], [6.137, 2.054, 4.331], [4.26, 2.039, 2.432], [4.727, 5.397, 2.588], [8.824, 8.819, 2.264], [1.373, 0.5, 6.106], [5.384, 8.617, 1.751], [10.293, 8.071, 10.897], [3.572, 1.002, 5.022], [0.242, 7.685, 2.641], [1.006, 0.149, 0.513], [3.633, 6.083, 5.573], [6.511, 5.252, 5.759], [0.338, 10.328, 2.936], [0.022, 10.52, 8.97], [3.913, 9.16, 5.296], [5.401, 9.079, 9.914], [3.996, 3.265, 10.219], [0.09, 2.391, 10.058], [9.235, 6.037, 6.697], [3.598, 0.7, 0.099], [2.639, 9.024, 7.702], [3.731, 10.49, 2.662], [0.361, 8.301, 5.375], [8.046, 10.299, 9.78], [9.741, 8.754, 7.358], [10.2, 4.972, 0.458], [4.056, 3.516, 7.587], [5.907, 10.346, 3.966], [8.991, 2.539, 4.395], [3.352, 3.511, 4.986], [5.796, 7.804, 4.15], [3.13, 7.789, 3.12], [8.264, 2.329, 10.582], [8.17, 7.404, 9.266], [2.722, 8.571, 0.422], [2.215, 1.697, 8.962], [7.179, 10.559, 6.757], [8.513, 7.855, 4.781], [1.377, 4.522, 8.536], [6.032, 7.951, 7.225], [1.892, 5.327, 2.901], [1.043, 6.008, 6.116], [9.849, 2.755, 1.76], [6.919, 2.59, 6.981], [5.742, 1.668, 9.443], [7.537, 6.424, 0.921], [8.246, 0.723, 2.261], [1.214, 3.155, 6.277], [1.175, 2.068, 3.639]], "Sn": [[4.328, 9.825, 0.55], [3.1, 10.513, 6.49], [9.524, 9.073, 9.318], [10.039, 8.954, 3.931], [2.507, 4.683, 6.621], [5.148, 1.99, 0.502]], "Zn": [[5.245, 6.044, 4.395], [8.053, 0.585, 0.313], [6.505, 7.603, 10.664]]}}, "structure_relaxed_by_dft": {"cubic_cell_side_angstrom": 10.907, "positions_angstrom": {"Al": [[0.942, 0.782, 9.783], [4.814, 0.856, 3.751], [3.964, 1.96, 8.653], [1.723, 6.22, 9.098], [4.465, 8.908, 3.559], [9.68, 3.227, 10.907], [2.02, 2.004, 5.187], [10.631, 7.18, 6.757], [6.298, 5.289, 1.539]], "In": [[1.641, 6.916, 4.258], [5.361, 3.352, 5.839], [9.594, 6.045, 9.752], [7.611, 2.81, 2.77], [10.721, 3.111, 7.819], [3.401, 3.865, 2.898], [7.043, 9.785, 2.345], [3.355, 6.698, 1.37], [8.437, 5.526, 4.736], [10.099, 1.13, 3.286], [6.903, 8.919, 5.504], [6.172, 10.493, 8.563], [4.596, 5.084, 9.41], [7.297, 6.316, 7.475], [1.884, 3.542, 10.339], [9.346, 6.695, 1.851], [7.959, 1.326, 5.763], [0.313, 4.074, 2.512], [7.393, 3.015, 8.855], [2.203, 0.936, 2.012], [0.793, 9.067, 1.161], [10.504, 10.601, 6.785], [3.964, 7.696, 6.87]], "O": [[4.38, 0.496, 7.679], [2.259, 5.706, 10.699], [10.055, 5.487, 3.484], [1.958, 3.049, 1.41], [3.277, 6.197, 8.224], [7.379, 4.908, 2.993], [5.131, 6.129, 0.207], [9.54, 1.533, 7.246], [9.29, 4.102, 9.057], [6.063, 0.216, 0.903], [6.529, 4.934, 8.808], [6.285, 3.484, 1.131], [9.373, 10.643, 4.904], [0.236, 6.97, 8.564], [6.123, 2.076, 4.298], [4.256, 2.029, 2.422], [4.779, 5.38, 2.593], [8.788, 8.766, 2.276], [1.345, 0.509, 6.061], [5.366, 8.585, 1.757], [10.226, 8.052, 10.873], [3.564, 1.027, 5.024], [0.246, 7.66, 2.633], [0.977, 0.137, 0.499], [3.634, 6.066, 5.561], [6.512, 5.203, 5.708], [0.347, 10.31, 2.935], [0.01, 10.481, 8.922], [3.889, 9.143, 5.293], [5.379, 9.053, 9.869], [3.975, 3.249, 10.189], [0.082, 2.376, 10.021], [9.228, 5.953, 6.703], [3.568, 0.688, 0.111], [2.587, 9.008, 7.683], [3.727, 10.466, 2.68], [0.376, 8.301, 5.379], [8.023, 10.266, 9.753], [9.673, 8.728, 7.31], [10.226, 4.939, 0.506], [4.022, 3.506, 7.564], [5.899, 10.338, 3.982], [8.953, 2.579, 4.398], [3.316, 3.512, 4.963], [5.817, 7.818, 4.141], [3.134, 7.779, 3.13], [8.223, 2.319, 10.579], [8.113, 7.405, 9.197], [2.706, 8.544, 0.423], [2.208, 1.667, 8.913], [7.181, 10.532, 6.751], [8.54, 7.763, 4.782], [1.35, 4.522, 8.518], [6.018, 7.922, 7.198], [1.942, 5.343, 2.845], [1.041, 6.017, 6.112], [9.827, 2.732, 1.76], [6.866, 2.574, 6.972], [5.716, 1.654, 9.418], [7.596, 6.359, 0.798], [8.229, 0.707, 2.274], [1.186, 3.165, 6.259], [1.161, 2.074, 3.621]], "Sn": [[4.318, 9.787, 0.542], [3.068, 10.499, 6.476], [9.495, 9.039, 9.27], [10.024, 8.926, 3.927], [2.492, 4.684, 6.609], [5.126, 1.975, 0.499]], "Zn": [[5.249, 6.063, 4.388], [8.056, 0.564, 0.321], [6.513, 7.583, 10.57]]}}, "run_times": ["melt and quench on the learned potential PET-MAD-S 1.6 (with VASP's single points, to correct its pressure), 6 runs (96 to 104 atoms): 1,913 to 5,047 s each on 16 vCPUs (AMD EPYC, Intel Xeon).", "r²SCAN+rVV10 relaxation in VASP, 6 runs (96 to 104 atoms): 567 to 8,189 s each on 16 vCPUs (AMD EPYC, Intel Xeon).", "r²SCAN response to a field in VASP, 4 runs (96 to 104 atoms): 2,275 to 3,214 s each on 16 vCPUs (AMD EPYC, Intel Xeon).", "r²SCAN+rVV10 force constants in VASP, 4 runs (96 to 104 atoms): 1,380 to 1,574 s each on 16 vCPUs (AMD EPYC, Intel Xeon).", "r²SCAN+rVV10 elastic constants in VASP, 5 runs (96 to 104 atoms): 2,048 to 2,687 s each on 16 vCPUs (AMD EPYC, Intel Xeon).", "HSE06 levels in VASP, 4 runs (96 to 104 atoms): 170 to 321 s each on 16 vCPUs (AMD EPYC, Intel Xeon).", "r²SCAN optical spectrum in VASP, 4 runs (96 to 104 atoms): 1,488 to 2,316 s each on 16 vCPUs (AMD EPYC)."]}